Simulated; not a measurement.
{"material": "amorphous Si₅₉Mg₂₄P₁₇ oxide", "family": "silicate glasses and oxynitrides", "design": {"base": "Si", "second": "Mg", "second_percent": 24, "third": "P", "third_percent": 17, "fourth": null, "fourth_percent": 0, "nitrogen": 0}, "nominal_atomic_percent": {"Mg": 8.44, "O": 64.85, "P": 5.98, "Si": 20.74}, "method": "One cell of this glass, which learned potentials quenched from the melt and DFT then relaxed. One cell's values scatter about the glass's. Springs kept the hot anions from pairing. So fast a quench leaves more disorder than a real glass has, and the composition may really crystallise or unmix. VASP then calculated the cells in r²SCAN+rVV10 at one k-point, without spin. A cell counts as relaxed if no force is over 0.15 eV/Å. A learned potential proposes how the ions follow a strain or a field, and directions in which it slides are pinned. That can leave one cell's modulus a fifth too high. The moduli are Voigt's averages, an upper bound. Neighbours are counted within 1.32 times the cation's usual distance to its three nearest anions, and their means are over the cations. The mean bond length averages each kind of bond's median. The formation energy is from the elements' crystals and molecules, whose runs had their own cutoff and k-meshes, with no correction. The electrons' responses are plain r²SCAN's. The spectrum is of independent electrons on a finer mesh, with the empty bands raised by HSE06's shift. Tauc's line is fitted where α is 30,000 to 200,000 per cm, and no gap is given where it ends well below the cells' lowest transitions. The index is at 633 nm, from ε∞ in a finite field, with that spectrum's dispersion.", "check_against_measurements": {"summary": "Against measurements on dense films and bulk glasses of oxides and oxynitrides, this method's mean error, and its root-mean-square error in a change, were: density 1% low and 5% (45 cases); Young's modulus 18% low and 21% (29 cases); index 1% high and 3% (34 cases); dielectric constant κ 3% low and 37% (76 cases); Tauc gap 13% low and 23% (31 cases, and 1 with no value). Over amorphous materials of all sorts, they were 1% high and 2% for 50 bond lengths, and 1% high and 13% for 53 coordination numbers. No formation energy or thermal conductivity was compared.", "properties": {"density": {"bar": "met", "least_change_taken_as_resolved": "12%"}, "Young's modulus": {"bar": "missed, with an error in a change of 21% (23% among films), against a bar of 11% and 64% for predicting no change", "least_change_taken_as_resolved": "26%"}, "refractive index": {"bar": "missed, with an error in a change of 4.1% among films, against a bar of 3.5% and 19% for predicting no change", "least_change_taken_as_resolved": "7%"}, "dielectric constant κ": {"bar": "missed, with an error in a change of 37% (45% among films), against a bar of 15% and 90% for predicting no change", "least_change_taken_as_resolved": "57%"}, "Tauc gap": {"bar": "missed, with an error in a change of 23%, against a bar of 9% and 39% for predicting no change", "least_change_taken_as_resolved": "26%"}, "mean bond length": {"bar": "missed, with an error in a change of 2.7% among films, against a bar of 2% and 22% for predicting no change", "least_change_taken_as_resolved": "4%"}, "mean coordination number": {"bar": "missed, with an error in a change of 13% (15% among films), against a bar of 10% and 69% for predicting no change", "least_change_taken_as_resolved": "17%"}}}, "atoms_in_the_cell": {"Mg": 8, "O": 65, "P": 6, "Si": 21}, "density_g_per_cm3": 2.318, "youngs_modulus_gpa": 55.092, "mean_coordination": 3.971, "mean_bond_length_angstrom": 1.679, "formation_energy_ev_per_atom": -2.855, "static_dielectric_constant": 4.523, "refractive_index": 1.484, "tauc_gap_ev": 6.973, "bulk_modulus_gpa": 31.155, "shear_modulus_gpa": 22.854, "electronic_dielectric_constant": 2.179, "hse06_gap_between_levels_at_gamma_ev": 5.964, "failures": [], "structure_from_the_learned_potential": {"cubic_cell_side_angstrom": 11.289, "positions_angstrom": {"Mg": [[5.153, 5.291, 9.15], [2.317, 2.432, 2.616], [1.6, 2.766, 9.161], [5.925, 7.198, 1.946], [1.505, 0.297, 6.914], [0.531, 5.407, 1.726], [5.229, 9.711, 4.038], [11.044, 8.432, 3.488]], "O": [[10.245, 5.396, 6.846], [3.345, 7.627, 0.69], [10.207, 1.96, 4.082], [3.586, 9.121, 4.856], [11.153, 0.344, 6.004], [7.647, 10.283, 2.915], [7.695, 7.811, 2.305], [9.596, 0.521, 8.839], [0.786, 6.743, 3.191], [6.484, 4.174, 10.219], [5.708, 5.609, 1.029], [4.683, 1.179, 10.506], [6.671, 8.941, 7.475], [9.285, 8.674, 4.037], [1.468, 6.017, 11.215], [11.171, 9.645, 8.936], [11.083, 6.842, 9.471], [4.189, 9.982, 11.262], [3.65, 3.774, 2.938], [3.069, 0.875, 5.949], [6.039, 6.812, 6.444], [10.501, 5.354, 0.211], [10.191, 4.532, 4.372], [7.458, 0.058, 7.397], [7.698, 4.817, 6.326], [9.059, 1.882, 6.517], [11.218, 10.086, 2.169], [8.302, 7.049, 7.515], [9.256, 3.557, 2.183], [6.496, 11.065, 0.653], [1.161, 5.234, 5.437], [3.612, 6.103, 9.712], [0.919, 0.897, 8.706], [11.085, 8.638, 0.05], [4.398, 3.47, 0.133], [11.105, 11.261, 10.972], [1.473, 0.833, 3.136], [8.987, 10.067, 0.7], [1.206, 9.667, 4.233], [0.482, 4.402, 9.46], [5.265, 4.483, 7.269], [6.763, 3.136, 1.357], [0.055, 3.012, 6.219], [8.732, 3.022, 10.95], [3.257, 6.063, 4.146], [1.953, 8.205, 9.842], [5.562, 4.931, 4.613], [3.2, 3.097, 8.169], [6.256, 6.906, 8.94], [2.484, 9.848, 1.957], [7.653, 2.306, 8.686], [8.483, 1.162, 1.596], [1.617, 7.671, 5.492], [6.018, 10.487, 9.466], [1.954, 9.736, 6.719], [6.79, 8.649, 4.507], [8.632, 4.737, 8.832], [0.581, 3.615, 2.563], [2.352, 2.257, 10.857], [5.232, 0.249, 4.725], [4.881, 10.889, 7.126], [4.931, 8.849, 2.276], [5.156, 2.022, 6.542], [3.696, 1.439, 1.506], [3.444, 3.794, 5.564]], "P": [[3.717, 2.047, 0.146], [0.153, 5.557, 10.347], [2.203, 9.116, 5.401], [7.888, 8.769, 3.472], [6.792, 7.44, 7.662], [4.552, 0.674, 5.985]], "Si": [[11.05, 11.267, 9.319], [6.154, 5.209, 6.071], [10.433, 3.34, 3.268], [7.914, 3.55, 9.67], [7.881, 10.968, 1.46], [2.732, 6.99, 10.619], [3.968, 4.574, 4.23], [8.503, 1.193, 7.853], [5.827, 4.148, 0.518], [5.338, 11.003, 10.83], [10.595, 10.064, 0.644], [8.76, 5.452, 7.393], [6.242, 10.463, 7.892], [1.72, 6.39, 4.483], [3.726, 9.108, 1.255], [10.463, 1.696, 5.677], [11.056, 4.529, 5.745], [4.113, 3.271, 6.927], [1.382, 10.622, 2.845], [0.352, 8.377, 9.825], [8.319, 2.715, 1.207]]}}, "structure_relaxed_by_dft": {"cubic_cell_side_angstrom": 11.293, "positions_angstrom": {"Mg": [[5.127, 5.264, 9.138], [2.315, 2.451, 2.609], [1.598, 2.773, 9.161], [5.982, 7.198, 1.952], [1.51, 0.29, 6.925], [0.505, 5.418, 1.719], [5.222, 9.698, 4.046], [11.054, 8.448, 3.521]], "O": [[10.254, 5.405, 6.847], [3.29, 7.636, 0.705], [10.211, 1.965, 4.083], [3.586, 9.112, 4.869], [11.171, 0.338, 5.999], [7.673, 10.297, 2.923], [7.733, 7.826, 2.343], [9.595, 0.541, 8.863], [0.785, 6.755, 3.182], [6.477, 4.175, 10.214], [5.706, 5.622, 1.024], [4.687, 1.177, 10.522], [6.648, 8.921, 7.496], [9.299, 8.709, 4.074], [1.445, 6.018, 11.205], [11.161, 9.655, 8.938], [11.066, 6.846, 9.473], [4.188, 9.979, 11.283], [3.649, 3.798, 2.908], [3.075, 0.865, 5.963], [6.047, 6.806, 6.428], [10.486, 5.357, 0.197], [10.183, 4.536, 4.374], [7.471, 0.036, 7.415], [7.707, 4.813, 6.321], [9.069, 1.871, 6.523], [11.235, 10.093, 2.175], [8.296, 7.052, 7.511], [9.261, 3.559, 2.179], [6.505, 11.053, 0.656], [1.16, 5.232, 5.422], [3.616, 6.105, 9.733], [0.919, 0.904, 8.707], [11.101, 8.644, 0.052], [4.4, 3.469, 0.126], [11.116, 11.267, 10.979], [1.481, 0.851, 3.148], [9.0, 10.066, 0.703], [1.218, 9.676, 4.243], [0.467, 4.405, 9.457], [5.269, 4.477, 7.253], [6.764, 3.141, 1.348], [0.051, 3.013, 6.219], [8.736, 3.033, 10.946], [3.265, 6.072, 4.153], [1.942, 8.2, 9.825], [5.571, 4.93, 4.597], [3.198, 3.11, 8.16], [6.246, 6.864, 8.921], [2.499, 9.863, 1.983], [7.644, 2.308, 8.684], [8.492, 1.166, 1.579], [1.61, 7.675, 5.481], [6.012, 10.482, 9.475], [1.95, 9.728, 6.725], [6.803, 8.679, 4.523], [8.636, 4.738, 8.829], [0.581, 3.627, 2.563], [2.363, 2.257, 10.847], [5.229, 0.23, 4.735], [4.888, 10.888, 7.132], [4.939, 8.824, 2.283], [5.157, 2.013, 6.54], [3.69, 1.451, 1.504], [3.454, 3.786, 5.541]], "P": [[3.72, 2.052, 0.144], [0.136, 5.56, 10.341], [2.204, 9.115, 5.408], [7.908, 8.796, 3.501], [6.782, 7.423, 7.659], [4.556, 0.662, 5.994]], "Si": [[11.05, 11.279, 9.326], [6.163, 5.201, 6.057], [10.432, 3.343, 3.267], [7.908, 3.554, 9.667], [7.893, 10.973, 1.461], [2.716, 6.991, 10.624], [3.975, 4.58, 4.212], [8.501, 1.192, 7.859], [5.827, 4.156, 0.514], [5.339, 10.999, 10.842], [10.609, 10.069, 0.651], [8.764, 5.456, 7.39], [6.246, 10.451, 7.902], [1.723, 6.392, 4.474], [3.723, 9.1, 1.272], [10.468, 1.688, 5.677], [11.057, 4.53, 5.743], [4.116, 3.267, 6.913], [1.389, 10.638, 2.86], [0.341, 8.381, 9.821], [8.322, 2.721, 1.2]]}}, "run_times": ["melt and quench on the learned potential PET-MAD-S 1.6 (with VASP's single points, to correct its pressure), 6 runs (100 to 102 atoms): 4,535 to 6,108 s each on 4 vCPUs (AMD EPYC).", "r²SCAN+rVV10 relaxation in VASP, 6 runs (100 to 102 atoms): 176 to 552 s each on 16 vCPUs (AMD EPYC, Intel Xeon).", "r²SCAN response to a field in VASP, 4 runs (100 to 102 atoms): 704 to 1,125 s each on 16 vCPUs (AMD EPYC, Intel Xeon).", "r²SCAN response to a field in VASP (again, by damped steps, as the Born charges had missed their sum rule), 2 runs (100 to 102 atoms): 773 to 914 s each on 16 vCPUs (Intel Xeon).", "r²SCAN+rVV10 force constants in VASP, 4 runs (100 to 102 atoms): 329 to 508 s each on 16 vCPUs (AMD EPYC, Intel Xeon).", "r²SCAN+rVV10 elastic constants in VASP, 6 runs (100 to 102 atoms): 524 to 1,371 s each on 16 vCPUs (AMD EPYC, Intel Xeon).", "HSE06 levels in VASP, 4 runs (100 to 102 atoms): 102 to 194 s each on 16 vCPUs (AMD EPYC, Intel Xeon).", "r²SCAN optical spectrum in VASP, 4 runs (100 to 102 atoms): 395 to 463 s each on 16 vCPUs (AMD EPYC, Intel Xeon)."]}